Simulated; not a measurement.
{"formula": "Mg3HgO4", "space_group": "Pmn2_1", "property": "Bader charges", "method": {"name": "r²SCAN, with Bader's analysis of the density", "program": "our DFT code", "known_error": "In our tests on over 100 crystals, our DFT code's and VASP's mean charges of an element differed by 0.01 e in the median, and by about 0.3 e at most, in perchlorates, where our DFT code's match a calculation with all the electrons."}, "notes": ["A Bader charge is not an oxidation state: in a salt it's usually smaller, and in an alloy it also counts how the atoms share the space.", "Our own script averages the atoms' charges, and gives any maximum of the density on a bond between two like atoms of a non-metal or metalloid to those atoms.", "The values leave out spin–orbit coupling.", "The remaining notes are on the crystal's structure and ground state.", "The gap in r²SCAN is typically 20 to 30% too narrow, by our tests."], "values": {"mean_charges_e": {"Mg": 1.74, "Hg": 0.85, "O": -1.51}, "mean_basin_volumes_Å3": {"Mg": 5.1, "Hg": 21.3, "O": 17.0}}, "structure": {"cell": {"a": 6.709, "b": 5.802, "c": 5.372}, "sites": [["Mg", "2a", 0, 0.1748, 0], ["Mg", "4b", 0.2488, 0.6645, 0.9991], ["Hg", "2a", 0, 0.8349, 0.4976], ["O", "2a", 0, 0.2065, 0.3661], ["O", "2a", 0, 0.8409, 0.9268], ["O", "4b", 0.225, 0.3499, 0.8647]], "relaxed_in": "r²SCAN", "starting_structure": "a calculated one from the Alexandria database"}, "ground_state": {"method": "r²SCAN", "program": "our DFT code", "energy_above_hull_meV_per_atom": 128, "magnetic_order": "none"}, "run_times": {"this_property": ["Our DFT code, r²SCAN single point with Bader charges (16 atoms, 200 k-points): 25 s on 4 vCPUs (AMD EPYC)."]}}